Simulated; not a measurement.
{"material": "amorphous Si₅₉Mg₃₆Al₅ oxide", "family": "silicate glasses and oxynitrides", "design": {"base": "Si", "second": "Mg", "second_percent": 36, "third": "Al", "third_percent": 5, "fourth": null, "fourth_percent": 0, "nitrogen": 0}, "nominal_atomic_percent": {"Al": 1.91, "Mg": 13.77, "O": 61.76, "Si": 22.56}, "method": "One cell of this glass, which learned potentials quenched from the melt and DFT then relaxed. One cell's values scatter about the glass's. Springs kept the hot anions from pairing. So fast a quench leaves more disorder than a real glass has, and the composition may really crystallise or unmix. VASP then calculated the cells in r²SCAN+rVV10 at one k-point, without spin. A cell counts as relaxed if no force is over 0.15 eV/Å. A learned potential proposes how the ions follow a strain or a field, and directions in which it slides are pinned. That can leave one cell's modulus a fifth too high. The moduli are Voigt's averages, an upper bound. Neighbours are counted within 1.32 times the cation's usual distance to its three nearest anions, and their means are over the cations. The mean bond length averages each kind of bond's median. The formation energy is from the elements' crystals and molecules, whose runs had their own cutoff and k-meshes, with no correction. The electrons' responses are plain r²SCAN's. The spectrum is of independent electrons on a finer mesh, with the empty bands raised by HSE06's shift. Tauc's line is fitted where α is 30,000 to 200,000 per cm, and no gap is given where it ends well below the cells' lowest transitions. The index is at 633 nm, from ε∞ in a finite field, with that spectrum's dispersion.", "check_against_measurements": {"summary": "Against measurements on dense films and bulk glasses of oxides and oxynitrides, this method's mean error, and its root-mean-square error in a change, were: density 1% low and 5% (45 cases); Young's modulus 18% low and 21% (29 cases); index 1% high and 3% (34 cases); dielectric constant κ 3% low and 37% (76 cases); Tauc gap 13% low and 23% (31 cases, and 1 with no value). Over amorphous materials of all sorts, they were 1% high and 2% for 50 bond lengths, and 1% high and 13% for 53 coordination numbers. No formation energy or thermal conductivity was compared.", "properties": {"density": {"bar": "met", "least_change_taken_as_resolved": "12%"}, "Young's modulus": {"bar": "missed, with an error in a change of 21% (23% among films), against a bar of 11% and 64% for predicting no change", "least_change_taken_as_resolved": "26%"}, "refractive index": {"bar": "missed, with an error in a change of 4.1% among films, against a bar of 3.5% and 19% for predicting no change", "least_change_taken_as_resolved": "7%"}, "dielectric constant κ": {"bar": "missed, with an error in a change of 37% (45% among films), against a bar of 15% and 90% for predicting no change", "least_change_taken_as_resolved": "57%"}, "Tauc gap": {"bar": "missed, with an error in a change of 23%, against a bar of 9% and 39% for predicting no change", "least_change_taken_as_resolved": "26%"}, "mean bond length": {"bar": "missed, with an error in a change of 2.7% among films, against a bar of 2% and 22% for predicting no change", "least_change_taken_as_resolved": "4%"}, "mean coordination number": {"bar": "missed, with an error in a change of 13% (15% among films), against a bar of 10% and 69% for predicting no change", "least_change_taken_as_resolved": "17%"}}}, "atoms_in_the_cell": {"Al": 2, "Mg": 14, "O": 63, "Si": 23}, "density_g_per_cm3": 2.617, "youngs_modulus_gpa": 84.556, "mean_coordination": 4.385, "mean_bond_length_angstrom": 1.808, "formation_energy_ev_per_atom": -2.961, "static_dielectric_constant": 6.322, "refractive_index": 1.555, "tauc_gap_ev": 6.15, "bulk_modulus_gpa": 62.588, "shear_modulus_gpa": 33.163, "electronic_dielectric_constant": 2.388, "hse06_gap_between_levels_at_gamma_ev": 5.493, "failures": [], "structure_from_the_learned_potential": {"cubic_cell_side_angstrom": 10.939, "positions_angstrom": {"Al": [[5.268, 5.98, 0.4], [7.016, 9.988, 9.449]], "Mg": [[7.383, 8.278, 7.086], [3.991, 10.849, 4.89], [8.63, 3.121, 6.939], [9.591, 1.022, 4.159], [0.52, 6.817, 3.07], [2.54, 6.8, 0.996], [10.169, 8.791, 5.428], [5.27, 0.386, 7.895], [6.907, 3.717, 10.279], [8.64, 10.898, 1.107], [4.544, 8.337, 7.377], [6.352, 1.904, 4.639], [1.59, 9.63, 8.481], [2.612, 2.056, 3.74]], "O": [[0.111, 5.265, 4.536], [7.111, 3.141, 3.415], [4.355, 1.311, 0.707], [8.026, 3.777, 1.032], [7.092, 9.714, 0.202], [2.494, 0.072, 3.62], [9.667, 4.28, 2.859], [6.877, 0.808, 9.083], [0.794, 2.729, 3.72], [4.201, 5.685, 1.838], [2.879, 4.965, 8.58], [10.853, 10.4, 4.343], [0.796, 10.266, 1.837], [9.119, 1.539, 2.321], [3.466, 6.642, 4.93], [8.07, 5.4, 7.807], [9.63, 8.981, 1.133], [2.806, 7.734, 8.239], [1.793, 5.536, 2.379], [5.284, 10.079, 1.988], [0.923, 7.744, 1.375], [9.627, 2.937, 5.211], [1.096, 7.296, 5.85], [1.845, 2.562, 7.797], [0.527, 4.104, 9.38], [1.756, 8.512, 3.788], [3.08, 3.224, 1.798], [3.089, 0.131, 7.924], [3.09, 1.577, 5.632], [5.746, 9.493, 8.373], [7.539, 8.799, 2.533], [10.325, 5.101, 0.495], [8.47, 9.443, 8.613], [4.836, 1.278, 3.414], [6.495, 8.81, 5.436], [9.989, 6.448, 9.215], [5.123, 3.889, 0.177], [5.863, 4.284, 8.44], [9.191, 7.491, 6.738], [2.805, 2.885, 10.185], [10.887, 9.793, 7.309], [9.13, 0.806, 10.44], [8.281, 3.032, 9.005], [9.218, 1.003, 7.802], [6.777, 1.36, 1.452], [5.99, 6.951, 7.73], [5.73, 7.553, 1.062], [6.699, 5.789, 10.159], [5.778, 0.274, 5.947], [7.646, 0.363, 4.255], [3.892, 6.615, 10.385], [3.454, 4.166, 4.015], [8.56, 10.041, 6.18], [4.481, 2.261, 7.689], [9.839, 7.838, 3.604], [2.082, 4.844, 6.155], [8.573, 6.461, 1.745], [1.451, 6.353, 10.187], [10.584, 5.275, 7.053], [6.733, 2.877, 6.368], [3.379, 9.078, 5.846], [0.791, 9.435, 10.219], [4.694, 4.553, 6.205]], "Si": [[3.463, 5.07, 5.354], [5.453, 3.453, 7.116], [8.919, 7.983, 2.294], [6.328, 8.95, 1.426], [0.061, 5.502, 10.055], [2.984, 1.575, 7.209], [7.052, 10.299, 5.363], [9.107, 4.942, 1.531], [5.296, 0.776, 1.945], [1.206, 10.127, 3.398], [6.61, 5.739, 8.535], [7.805, 2.474, 2.183], [2.023, 3.627, 8.99], [9.408, 10.311, 7.594], [2.502, 7.956, 5.143], [3.132, 4.695, 2.5], [8.417, 1.449, 9.211], [3.908, 2.844, 0.426], [9.453, 6.262, 7.7], [0.355, 9.115, 0.758], [10.55, 3.696, 4.095], [2.801, 6.464, 9.216], [0.737, 5.683, 5.953]]}}, "structure_relaxed_by_dft": {"cubic_cell_side_angstrom": 10.913, "positions_angstrom": {"Al": [[5.259, 5.963, 0.409], [7.007, 9.969, 9.434]], "Mg": [[7.349, 8.262, 7.069], [3.985, 10.823, 4.876], [8.622, 3.1, 6.923], [9.579, 1.018, 4.162], [0.505, 6.788, 3.062], [2.538, 6.787, 1.001], [10.151, 8.765, 5.413], [5.268, 0.388, 7.877], [6.885, 3.7, 10.254], [8.617, 10.886, 1.124], [4.529, 8.327, 7.357], [6.334, 1.911, 4.634], [1.599, 9.6, 8.442], [2.623, 2.048, 3.722]], "O": [[0.102, 5.258, 4.523], [7.092, 3.15, 3.417], [4.344, 1.298, 0.692], [8.002, 3.764, 1.026], [7.068, 9.703, 0.215], [2.5, 0.065, 3.602], [9.637, 4.268, 2.853], [6.87, 0.815, 9.069], [0.811, 2.73, 3.704], [4.187, 5.667, 1.834], [2.868, 4.952, 8.542], [10.83, 10.366, 4.327], [0.793, 10.23, 1.819], [9.109, 1.543, 2.324], [3.471, 6.625, 4.922], [8.047, 5.398, 7.797], [9.592, 8.965, 1.132], [2.796, 7.723, 8.212], [1.783, 5.52, 2.388], [5.266, 10.064, 2.008], [0.895, 7.704, 1.364], [9.607, 2.914, 5.196], [1.102, 7.279, 5.835], [1.825, 2.548, 7.765], [0.511, 4.098, 9.357], [1.754, 8.481, 3.763], [3.063, 3.208, 1.788], [3.082, 0.115, 7.902], [3.098, 1.576, 5.611], [5.749, 9.471, 8.345], [7.512, 8.784, 2.547], [10.298, 5.106, 0.504], [8.458, 9.425, 8.599], [4.816, 1.306, 3.404], [6.466, 8.788, 5.417], [9.962, 6.456, 9.197], [5.109, 3.879, 0.181], [5.85, 4.27, 8.442], [9.164, 7.489, 6.718], [2.795, 2.874, 10.147], [10.872, 9.763, 7.266], [9.119, 0.799, 10.429], [8.273, 3.037, 8.991], [9.209, 1.006, 7.785], [6.766, 1.358, 1.458], [5.956, 6.934, 7.715], [5.693, 7.546, 1.066], [6.692, 5.781, 10.152], [5.765, 0.283, 5.928], [7.625, 0.361, 4.224], [3.894, 6.591, 10.352], [3.464, 4.141, 4.004], [8.534, 10.03, 6.162], [4.466, 2.252, 7.68], [9.815, 7.815, 3.599], [2.078, 4.818, 6.128], [8.53, 6.448, 1.745], [1.455, 6.338, 10.161], [10.562, 5.271, 7.043], [6.729, 2.856, 6.371], [3.375, 9.066, 5.824], [0.777, 9.394, 10.172], [4.697, 4.538, 6.197]], "Si": [[3.467, 5.048, 5.341], [5.447, 3.44, 7.115], [8.888, 7.964, 2.293], [6.303, 8.935, 1.437], [0.056, 5.5, 10.035], [2.973, 1.563, 7.187], [7.034, 10.276, 5.341], [9.075, 4.932, 1.529], [5.279, 0.786, 1.942], [1.208, 10.096, 3.377], [6.591, 5.733, 8.527], [7.793, 2.479, 2.188], [2.004, 3.615, 8.957], [9.396, 10.287, 7.572], [2.503, 7.938, 5.122], [3.12, 4.674, 2.497], [8.415, 1.453, 9.199], [3.889, 2.833, 0.416], [9.428, 6.26, 7.681], [0.342, 9.082, 0.74], [10.529, 3.684, 4.082], [2.8, 6.447, 9.187], [0.738, 5.667, 5.938]]}}, "run_times": ["melt and quench on the learned potential PET-MAD-S 1.6 (with VASP's single points, to correct its pressure), 6 runs (102 atoms): 3,084 to 12,856 s each on 4 vCPUs (AMD EPYC, Intel Xeon).", "r²SCAN+rVV10 relaxation in VASP, 6 runs (102 atoms): 203 to 464 s each on 16 vCPUs (AMD EPYC, Intel Xeon).", "r²SCAN response to a field in VASP, 4 runs (102 atoms): 488 to 1,362 s each on 16 vCPUs (AMD EPYC, Intel Xeon).", "r²SCAN+rVV10 force constants in VASP, 4 runs (102 atoms): 345 to 581 s each on 16 vCPUs (AMD EPYC, Intel Xeon).", "r²SCAN+rVV10 elastic constants in VASP, 6 runs (102 atoms): 532 to 1,648 s each on 16 vCPUs (AMD EPYC, Intel Xeon).", "HSE06 levels in VASP, 4 runs (102 atoms): 80 to 133 s each on 16 vCPUs (AMD EPYC, Intel Xeon).", "r²SCAN optical spectrum in VASP, 4 runs (102 atoms): 314 to 429 s each on 16 vCPUs (Intel Xeon)."]}